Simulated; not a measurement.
{"property": "core-level binding energies and their shifts (XPS)", "surface": "bare amorphous InGaZnO₄", "species": "GaEt3 (triethylgallium), after a reaction on the surface. It is split into C4H10Ga (bonded to the surface's O) and C2H5 (bonded to the surface's Ga). Within the adsorbate 1 Ga–C bond opened. Within the slab 1 In–O and 1 Ga–O bonds opened and 1 In–O and 2 Zn–O bonds formed.", "structure_from": "r²SCAN+rVV10 in our DFT code relaxed it, after a search with a learned potential. That search was for the whole adsorbate and met this product on the way, so other products may lie lower, and the barrier to it wasn't calculated. In that functional it lies at -2.92 eV from the clean slab and the free adsorbate.", "series": ["Core levels of the products of the adsorption of compounds of Ga on bare amorphous InGaZnO₄, changing the ligands", "Core levels of the products of the adsorption of the compounds MEt3 on bare amorphous InGaZnO₄, changing the central atom M"], "slab": "The slab was cut from a glass that the learned potential PET-MAD-S 1.6 quenched from the melt, and that r²SCAN+rVV10 relaxed to zero stress. Its lower part is held, and carries three split water molecules. That potential placed the water, and annealed the slab, and r²SCAN+rVV10 then chose among several forms. Here its cell has 51 O, 12 Zn, 12 In, 13 Ga, 21 H and 6 C in all, on 1.16 nm², which makes 0.86 of the added species per nm². This is one patch of 1.2 nm² of one glass, whose sites differ from each other and from other patches'.", "definition": "A binding energy is the energy that takes one electron out of that atom's core shell, with the other electrons relaxed and the nuclei held, as in the main line of an X-ray photoelectron spectrum (XPS). It counts from the clean face's vacuum level, with the substrate's own lines held where they are on the clean face, as spectra are aligned in practice. A measured spectrum counts from the sample's Fermi level, and so lies several eV lower, so it's the distances between the lines here, the substrate's included, that compare with one. A shift is this line less the other, so that a positive one is a higher binding energy. Its initial-state part is the change in the depth of the shell's Kohn–Sham level without a hole, and its final-state part is the rest, which is negative where the hole is better screened. Satellites, multiplets and vibrations are left out.", "method": "Plane-wave PAW DFT in VASP 6.6.1, in r²SCAN, HSE06 and PBEsol, all on that one structure, with a cutoff of 450 eV, real-space projectors, Gaussian smearing of 0.05 eV, the Γ point, and the Coulomb kernel cut off across the vacuum. The PAW files are O, Zn, In_d, Ga_d, H and C. Each energy is the difference of two self-consistent total energies, with and without the hole (ΔSCF). The hole is spherical and has no spin, and the rest of the core is frozen. The runs have no spin. The electron leaves the slab. Our own classical correction turns the thin slab, with a hole in every cell, into a thick solid with one hole. It treats the hole as a charge in a layered dielectric (after Komsa and Pasquarello, Phys. Rev. Lett. 110, 095505, 2013), whose permittivity is the slab's own answer to a field in r²SCAN. With a hole the bands' fillings are held, with few or no empty bands, so VASP's warnings of too few bands and of their order are expected. The energy is minimised until a step gains under 3 meV, or for at most 16 steps (twice, if those still gain over 30), in PBEsol from the ground state's orbitals, and then in each other functional from the last one's. That aims at the state which grows out of the ground state, though where the hole pulls an empty level down, electrons can drift into it. Charges are Bader's, from critic2, and count the hole's own. They're only a rough guide to a shift, since a hole makes its atom's basin swell, and the border between two atoms of one element moves easily. So a species' gain of Bader electrons overstates what the hole draws from the slab, most of all where its atom is bonded to the surface. A bond here is a distance within about 0.4 Å of the sum of two covalent radii.", "scale": "The calculation gives only differences, so each functional is made to match one measured line of each element, which no shift depends on: Ga 2p3/2 at 1116.4 eV from the Fermi level in gallium (as given by the X-Ray Data Booklet), with HSE06 made to match r²SCAN on GaMe3 gas instead; C 1s at 290.84 eV in CH4 gas (as given by Wang and Chong, 2025); O 1s at 539.9 eV in H2O gas (as given by Ozaki et al., 2016); In 3d5/2 at 443.9 eV from the Fermi level in indium (as given by the X-Ray Data Booklet), with HSE06 made to match r²SCAN on InMe3 gas instead; Zn 2p3/2 at 1021.8 eV from the Fermi level in zinc (as given by the X-Ray Data Booklet), with HSE06 made to match r²SCAN on ZnMe2 gas instead. ", "known_errors": "Our lab check was on OH, water and small molecules on oxides, half of them on TiO₂. r²SCAN missed 14 measured shifts between two lines of one element in one sample by 0.30 eV on average, or 11% of their mean size (HSE06 by 0.31 eV and PBEsol by 0.29 eV), and by 1.1 at most, and had the right sign in 14 of the 14 of 0.2 eV or more. It missed 4 distances between lines of unlike elements by 0.34 eV on average, or 0.16% (HSE06 by 0.26 eV and PBEsol by 0.53 eV), and by 0.5 at most. That met our own marks. It had no case like this one, with such a species on this sort of substrate, so these values' errors may be larger. The scale of Ga, In and Zn is set in a metallic crystal, and carries over to other materials less well. On such scales r²SCAN's binding energies of gases were off from measurements by -0.1 to +0.1 eV for Sn, -1.2 to -0.3 eV for Ti, -1.1 to -0.3 eV for Cr, +0.3 to +0.4 eV for Fe and +0.2 to +0.9 eV for Co (at most 0.3%), and no other element was tested. A distance between such a line and another element's has that error too, and shifts between like compounds should be surer. On the molecules by which we chose the PAW files, r²SCAN's shifts differed on average from those of all-electron PySCF, whose whole core relaxes, by 0.04 eV for Ga (2%; 4 molecules; 0.29 eV in the final-state part alone), 0.05 eV for C (1%; 10 molecules; 0.03 eV in the final-state part alone), 0.03 eV for O (2%; 8 molecules; 0.05 eV in the final-state part alone), 0.04 eV for In (2%; 3 molecules; 0.08 eV in the final-state part alone) and 0.14 eV for Zn (6%; 3 molecules; 0.29 eV in the final-state part alone). In tests on a few insulators and semiconductors, a line moved by 0.03 eV on average and 0.16 at most with the holes twice as far apart, at the same coverage (21 holes, in PBEsol); by 0.03 eV on average and 0.10 at most with a thicker slab (9 holes, in PBEsol); by 0.01 eV on average and 0.08 at most with a finer k-mesh (15 holes, in PBEsol); by 0.03 eV on average and 0.13 at most with a cutoff of 600 eV and exact projectors (9 holes, in r²SCAN). Between our thin slabs of one compound, the distance of the substrate's own lines from each other varies by up to about 0.4 eV (0.7 in SrTiO₃). No shift of a surface species from a free molecule was checked against measurements, and such a one also has the error of the face's vacuum level. The lines are for this coverage, and include the field of the species in the other cells. In three PBEsol tests outside metals, a quarter of the coverage moved a line by 0.14 to 0.37 eV, or 14 to 27% of the species' change to the vacuum level. A line also depends on its structure: bonds 0.02 Å shorter moved one molecule's Hf 4f by 0.22 eV.", "not_calculated": "The lines of 4 further sorts of atom in or beside the species.", "substrate": {"about": "Its own lines are of a hole on one atom near the clean slab's middle, which is only 5 Å under its outermost atoms, moved by their initial-state shifts to the mean of that element's atoms there.", "binding_energy_eV": {"In 3d5/2": {"r²SCAN": 450.38, "HSE06": 450.5, "PBEsol": 450.19}, "Ga 2p3/2": {"r²SCAN": 1123.01, "HSE06": 1123.15, "PBEsol": 1122.76}, "Zn 2p3/2": {"r²SCAN": 1027.16, "HSE06": 1027.3, "PBEsol": 1027.0}, "O 1s": {"r²SCAN": 536.04, "HSE06": 536.05, "PBEsol": 536.09}}, "standard_deviation_of_those_atoms'_levels_in_r²SCAN_eV": {"In": 0.25, "Ga": 0.2, "Zn": 0.23, "O": 0.27}, "electronic_permittivity_in_the_slab's_middle_in_r²SCAN": 4.2, "change_of_the_vacuum_level_from_the_clean_face's_in_r²SCAN_eV": -0.49}, "lines": [{"line": "Ga 2p3/2", "atom": "Ga1", "which_is": "Ga in C4H10Ga, bonded to 2 C, and to 2 O of the surface", "atoms_like_it_with_itself": 1, "bond_lengths_ang": {"C": [1.96, 1.99], "surface O": [1.93, 2.01]}, "height_over_the_clean_face's_outermost_heavy_atom_ang": 0.1, "binding_energy_eV": {"r²SCAN": 1122.16, "HSE06": 1122.19, "PBEsol": 1122.03}, "shifts": [{"from": "the substrate's own line", "eV": {"r²SCAN": -0.85, "HSE06": -0.96, "PBEsol": -0.72}, "initial-state_part_in_r²SCAN_eV": -0.66, "final-state_part_in_r²SCAN_eV": -0.19}, {"from": "free GaEt3's Ga bonded to 3 C", "eV": {"r²SCAN": -0.6, "HSE06": -0.57, "PBEsol": -0.63}, "initial-state_part_in_r²SCAN_eV": 0.43, "final-state_part_in_r²SCAN_eV": -1.03}], "in_r²SCAN": {"bader_charge_without_and_with_the_hole_e": [1.45, 1.74], "species'_gain_of_bader_electrons_with_the_hole": 0.3, "correction_for_the_hole's_images_already_included_eV": 2.81}}, {"line": "C 1s", "atom": "C2", "which_is": "C in C2H5, bonded to 2 H and C, and to Ga of the surface", "atoms_like_it_with_itself": 1, "bond_lengths_ang": {"H": [1.09, 1.1], "C": [1.53], "surface Ga": [1.95]}, "height_over_the_clean_face's_outermost_heavy_atom_ang": -0.6, "binding_energy_eV": {"r²SCAN": 289.42, "HSE06": 289.47, "PBEsol": 289.47}, "shifts": [{"from": "free GaEt3's C bonded to 2 H, C and Ga", "eV": {"r²SCAN": -0.06, "HSE06": -0.04, "PBEsol": -0.13}, "initial-state_part_in_r²SCAN_eV": 1.21, "final-state_part_in_r²SCAN_eV": -1.27}], "in_r²SCAN": {"bader_charge_without_and_with_the_hole_e": [-0.32, -1.2], "species'_gain_of_bader_electrons_with_the_hole": 0.41, "correction_for_the_hole's_images_already_included_eV": 2.71}}, {"line": "C 1s", "atom": "C3", "which_is": "C in C4H10Ga, bonded to 2 H, C and Ga", "atoms_like_it_with_itself": 1, "bond_lengths_ang": {"H": [1.09, 1.09], "C": [1.53], "Ga": [1.96]}, "height_over_the_clean_face's_outermost_heavy_atom_ang": 1.4, "binding_energy_eV": {"r²SCAN": 289.02, "HSE06": 289.05, "PBEsol": 289.12}, "shifts": [{"from": "free GaEt3's C bonded to 2 H, C and Ga", "eV": {"r²SCAN": -0.47, "HSE06": -0.47, "PBEsol": -0.48}, "initial-state_part_in_r²SCAN_eV": 0.61, "final-state_part_in_r²SCAN_eV": -1.08}], "in_r²SCAN": {"bader_charge_without_and_with_the_hole_e": [-0.36, -1.2], "species'_gain_of_bader_electrons_with_the_hole": 0.19, "correction_for_the_hole's_images_already_included_eV": 2.99}}, {"line": "C 1s", "atom": "C4", "which_is": "C in C4H10Ga, bonded to 2 H, C and Ga", "atoms_like_it_with_itself": 1, "bond_lengths_ang": {"H": [1.1, 1.11], "C": [1.53], "Ga": [1.99]}, "height_over_the_clean_face's_outermost_heavy_atom_ang": -0.2, "binding_energy_eV": {"r²SCAN": 289.31, "HSE06": 289.37, "PBEsol": 289.36}, "shifts": [{"from": "free GaEt3's C bonded to 2 H, C and Ga", "eV": {"r²SCAN": -0.17, "HSE06": -0.15, "PBEsol": -0.25}, "initial-state_part_in_r²SCAN_eV": 1.13, "final-state_part_in_r²SCAN_eV": -1.3}], "in_r²SCAN": {"bader_charge_without_and_with_the_hole_e": [-0.41, -1.17], "species'_gain_of_bader_electrons_with_the_hole": 0.19, "correction_for_the_hole's_images_already_included_eV": 2.81}}, {"line": "C 1s", "atom": "C5", "which_is": "C in C2H5, bonded to 3 H and C", "atoms_like_it_with_itself": 1, "bond_lengths_ang": {"H": [1.09, 1.09, 1.09], "C": [1.53]}, "height_over_the_clean_face's_outermost_heavy_atom_ang": 0.3, "binding_energy_eV": {"r²SCAN": 290.11, "HSE06": 290.14, "PBEsol": 290.07}, "shifts": [{"from": "free GaEt3's C bonded to 3 H and C", "eV": {"r²SCAN": -0.21, "HSE06": -0.2, "PBEsol": -0.28}, "initial-state_part_in_r²SCAN_eV": 0.9, "final-state_part_in_r²SCAN_eV": -1.11}], "in_r²SCAN": {"bader_charge_without_and_with_the_hole_e": [0.04, -1.1], "species'_gain_of_bader_electrons_with_the_hole": 0.2, "correction_for_the_hole's_images_already_included_eV": 2.85}}, {"line": "C 1s", "atom": "C6", "which_is": "C in C4H10Ga, bonded to 3 H and C", "atoms_like_it_with_itself": 2, "bond_lengths_ang": {"H": [1.09, 1.09, 1.1], "C": [1.53]}, "height_over_the_clean_face's_outermost_heavy_atom_ang": 1.1, "binding_energy_eV": {"r²SCAN": 289.87, "HSE06": 289.88, "PBEsol": 289.85}, "shifts": [{"from": "free GaEt3's C bonded to 3 H and C", "eV": {"r²SCAN": -0.45, "HSE06": -0.46, "PBEsol": -0.5}, "initial-state_part_in_r²SCAN_eV": 0.67, "final-state_part_in_r²SCAN_eV": -1.12}], "in_r²SCAN": {"bader_charge_without_and_with_the_hole_e": [-0.01, -1.09], "species'_gain_of_bader_electrons_with_the_hole": 0.16, "range_of_the_like_atoms'_initial-state_shifts_from_this_one_eV": [0.0, 0.19], "correction_for_the_hole's_images_already_included_eV": 2.99}}, {"line": "O 1s", "atom": "O7", "which_is": "surface O bonded to 3 Zn, and to Ga of the species", "atoms_like_it_with_itself": 1, "bond_lengths_ang": {"Zn": [1.92, 1.94, 2.04], "species Ga": [2.01]}, "height_over_the_clean_face's_outermost_heavy_atom_ang": -1.7, "binding_energy_eV": {"r²SCAN": 536.03, "HSE06": 535.96, "PBEsol": 536.2}, "shifts": [{"from": "the substrate's own line", "eV": {"r²SCAN": -0.01, "HSE06": -0.09, "PBEsol": 0.11}, "initial-state_part_in_r²SCAN_eV": 0.0, "final-state_part_in_r²SCAN_eV": -0.01}], "in_r²SCAN": {"bader_charge_without_and_with_the_hole_e": [-1.26, -0.8], "correction_for_the_hole's_images_already_included_eV": 2.63}}, {"line": "Ga 2p3/2", "atom": "Ga8", "which_is": "surface Ga bonded to 3 O, and to C of the species", "atoms_like_it_with_itself": 1, "bond_lengths_ang": {"O": [1.86, 1.89, 1.99], "species C": [1.95]}, "height_over_the_clean_face's_outermost_heavy_atom_ang": -2.4, "binding_energy_eV": {"r²SCAN": 1122.73, "HSE06": 1122.83, "PBEsol": 1122.54}, "shifts": [{"from": "the substrate's own line", "eV": {"r²SCAN": -0.28, "HSE06": -0.32, "PBEsol": -0.21}, "initial-state_part_in_r²SCAN_eV": -0.23, "final-state_part_in_r²SCAN_eV": -0.05}], "in_r²SCAN": {"bader_charge_without_and_with_the_hole_e": [1.65, 1.99], "correction_for_the_hole's_images_already_included_eV": 2.57}}, {"line": "In 3d5/2", "atom": "In9", "which_is": "surface In bonded to 4 O", "atoms_like_it_with_itself": 1, "bond_lengths_ang": {"O": [1.97, 2.0, 2.09, 2.28]}, "height_over_the_clean_face's_outermost_heavy_atom_ang": -0.7, "binding_energy_eV": {"r²SCAN": 450.66, "HSE06": 450.78, "PBEsol": 450.51}, "shifts": [{"from": "the substrate's own line", "eV": {"r²SCAN": 0.27, "HSE06": 0.28, "PBEsol": 0.32}, "initial-state_part_in_r²SCAN_eV": 0.22, "final-state_part_in_r²SCAN_eV": 0.05}], "in_r²SCAN": {"bader_charge_without_and_with_the_hole_e": [1.82, 2.21], "correction_for_the_hole's_images_already_included_eV": 2.67}}, {"line": "Zn 2p3/2", "atom": "Zn10", "which_is": "surface Zn bonded to 4 O", "atoms_like_it_with_itself": 1, "bond_lengths_ang": {"O": [1.92, 1.93, 2.06, 2.14]}, "height_over_the_clean_face's_outermost_heavy_atom_ang": -1.8, "binding_energy_eV": {"r²SCAN": 1027.51, "HSE06": 1027.63, "PBEsol": 1027.38}, "shifts": [{"from": "the substrate's own line", "eV": {"r²SCAN": 0.35, "HSE06": 0.33, "PBEsol": 0.38}, "initial-state_part_in_r²SCAN_eV": 0.23, "final-state_part_in_r²SCAN_eV": 0.12}], "in_r²SCAN": {"bader_charge_without_and_with_the_hole_e": [1.31, 1.89], "correction_for_the_hole's_images_already_included_eV": 2.61}}], "agreement_of_the_functionals": {"shifts_whose_sign_they_agree_on": 9, "shifts_whose_sign_they_disagree_on": 0, "other_shifts_within_0.1_eV_of_zero_in_one_or_more": 2, "their_mean_span": "0.09 eV, or 27% of the shifts' mean size"}, "clean_face's_top_atoms'_binding_energies_in_r²SCAN_eV": ["Ga bonded to 4 O, 2.5 Å deep: 1122.68", "Ga bonded to 4 O, 1.2 Å deep: 1123.17", "Zn bonded to 3 O, 3.0 Å deep: 1027.48", "Zn bonded to 3 O, 1.9 Å deep: 1028.13", "O bonded to Ga and In, 0.0 Å deep: 535.19", "In bonded to 4 O, 1.1 Å deep: 450.23", "O bonded to 2 Ga and Zn, 3.1 Å deep: 536.43", "O bonded to Zn and 2 Ga, 0.9 Å deep: 537.14", "O bonded to Ga, Zn and In, 2.0 Å deep: 536.06", "O bonded to Ga, Zn and In, 2.1 Å deep: 536.50", "O bonded to 3 Ga, 2.8 Å deep: 535.98", "O bonded to 3 Ga, 1.5 Å deep: 537.15", "O bonded to 2 Ga, 0.4 Å deep: 535.70"], "structure": {"about": "In Å, with z along the outward normal. The atoms with lines are numbered, and the rest of the species and the slab's nearest atoms follow.", "cell_ang": [[10.829, 0.0, 0.0], [0.318, 10.751, 0.0], [0.0, 0.0, 24.0]], "atoms": ["Ga1 0.00 0.00 0.00", "C2 1.51 4.68 -0.74", "C3 -0.71 -1.34 1.25", "C4 1.86 0.64 -0.31", "C5 2.57 5.24 0.21", "C6 -0.08 -2.71 1.01", "O7 -0.22 -0.86 -1.80", "Ga8 2.17 4.47 -2.57", "In9 -1.76 3.21 -0.82", "Zn10 -1.88 -1.81 -1.92", "H -0.54 -3.49 1.63", "H -0.18 -3.03 -0.03", "H 0.99 -2.71 1.23", "H -0.55 -1.01 2.28", "H -1.80 -1.38 1.11", "C 2.60 1.38 0.81", "H 2.71 0.74 1.69", "H 3.60 1.69 0.50", "H 2.07 2.28 1.12", "H 1.86 1.23 -1.23", "H 2.38 -0.32 -0.51", "H 3.45 4.59 0.25", "H 2.92 6.23 -0.11", "H 2.18 5.35 1.22", "H 0.63 5.32 -0.75", "H 1.19 3.69 -0.41", "O 1.75 5.72 -3.88", "O 1.90 2.88 -3.56", "O -3.19 -2.65 -0.79", "O -1.37 1.29 -0.44", "Zn 1.16 -0.94 -3.16", "O -1.84 5.09 -0.24", "O 4.12 4.07 -2.52", "Zn -1.04 0.87 -2.49", "O -1.60 -3.71 -2.65", "O -1.07 2.83 -2.76", "O -2.89 -0.08 -2.68", "O -3.76 3.11 -1.92", "Ga -6.56 -0.67 -1.94", "O -6.25 -1.72 -0.49", "Ga -2.73 -4.38 -1.32", "O 0.08 0.69 -4.16", "O -7.78 -1.12 -3.27", "In 3.95 2.39 -3.81", "Zn 3.20 5.73 -5.18", "O -6.04 1.07 -2.29", "O 0.52 -2.17 -4.57", "Ga -3.41 -0.37 -4.44", "Ga -4.98 -2.73 -1.32", "In -2.65 3.22 -4.05"]}, "run_times": ["the ground state of a slab in VASP, in PBEsol and then r²SCAN and then HSE06, with its answer to a field (115 atoms): 2,204 s on 16 vCPUs (AMD EPYC).", "a core hole of a slab in VASP, in PBEsol and then r²SCAN and then HSE06, 10 runs (115 atoms): 690 to 1,827 s each on 16 vCPUs (AMD EPYC, Intel Xeon)."]}